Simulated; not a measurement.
{"formula": "AcCoNbO6", "space_group": "C2", "property": "refractive index and optical absorption", "method": {"name": "r²SCAN+U by independent particles, moved to HSE06's gap, without excitons, local fields, phonons or spin–orbit coupling", "program": "dft", "known_error": "We have no test on magnets, and in our tests on 54 other crystals with direct gaps over 1.2 eV, it missed the refractive index measured below the gap by 3% on average."}, "notes": ["In a magnet one shift for all transitions is crude, and those within an ion's own shell, which colour many such crystals, are missing.", "The onsets share the error of HSE06's gap. In our tests on 44 magnetic insulators of 3d metals, HSE06 missed the measured gap, mostly an edge of absorption, by 0.7 eV on average, and was usually too wide.", "The remaining notes are on the crystal's structure and ground state.", "The crystal's structure is within 0.1 Å of space group P312.", "In our tests on oxides, the gap in r²SCAN with a U missed measured ones by 0.5 eV on average, and was about as often too wide as too narrow.", "r²SCAN+U can choose the wrong magnetic order, or give one to a crystal that really has none.", "With a U, an order of the d orbitals can distort a crystal far more than it really does."], "caution": "The crystal's structure or ground state is in some doubt; see the notes after the results.", "values": {"refractive_index_at_long_wavelengths": 2.26, "electronic_permittivity": 5.13, "refractive_index_at_589_nm": 2.4, "refractive_index_at_589_nm_by_polarisation": {"at 19° from c": 2.28, "at 19° from a": 2.43, "along b": 2.47}, "birefringence_at_long_wavelengths": 0.147, "birefringence_at_589_nm": 0.196, "abbe_number": 11, "onset_of_direct_absorption_at_1_per_μm_eV": 3.17, "onset_above_band_gap_eV": 0.1, "onset_of_direct_absorption_at_10_per_μm_eV": 3.4, "direct_absorption_at_589_nm_per_μm": 0, "efficiency_of_an_ideal_solar_cell_0.5_μm_thick_by_direct_absorption_percent": 2.9}, "structure": {"cell": {"a": 5.142, "b": 8.839, "c": 5.365, "beta": 90.59}, "sites": [["Co", "2a", 0, 0, 0], ["Ac", "2b", 0, 0.3314, 0.5], ["Nb", "2a", 0, 0.6632, 0], ["O", "4c", 0.116, 0.8387, 0.2022], ["O", "4c", 0.1802, 0.1353, 0.202], ["O", "4c", 0.2017, 0.5204, 0.2063]], "relaxed_in": "r²SCAN+U (U = 2.3 eV on Co)", "starting_structure": "a calculated one from the Alexandria database"}, "ground_state": {"method": "r²SCAN+U", "program": "dft", "energy_above_hull_meV_per_atom": 99, "magnetic_order": "antiferromagnetic"}, "notes_on_the_results": {"notes": ["Every transition is moved up by 1.09 eV, which makes the least direct gap 3.16 eV, as in HSE06. The band gap in HSE06 is 3.07 eV, and without phonons nothing is absorbed between the two.", "The transition across r²SCAN+U's least direct gap is weak: its Kane energy 2|p|²/m is 0.10 eV, as a mean over polarisations. No transition at that point up to 3.0 eV higher has a mean Kane energy of 1 eV.", "The polarisations' onsets lie close together: their spread, from where one reaches 1 per μm to where all do, is 0.07 eV.", "Up to 10 eV, the mean ε₂, smoothed by 0.1 eV, has peaks of 5.4 at 4.2 eV and 5.5 at 6.4 eV.", "Sunlight (AM1.5G) offers 1.5 mA/cm² above the band gap of 3.07 eV, of which a film 500 nm thick on a mirror, with no reflection at its front, absorbs 1.1 by direct transitions. With only the radiative loss of a perfect absorber with that gap, a film's efficiency would be 2.9%.", "The remaining notes are on the crystal's structure and ground state.", "The crystal's relaxation began in space group P312 with 9 atoms in the primitive cell, and didn't keep that symmetry."]}, "run_times": {"this_property": ["HSE06 single point with band energies (18 atoms, 36 k-points, bands at 5 k-points, spin-polarised): 1.8 min on 32 vCPUs (Intel Xeon).", "r²SCAN+U single point with independent-particle optics, 2 runs (18 atoms, 180 k-points, spin-polarised): 4.0 min (1 k-point for the optics, 70 empty bands) and 34 min (98 empty bands, k·p interpolation between the k-points) on 16 vCPUs (Intel Xeon).", "Together these used 11 vCPU-hours."]}}